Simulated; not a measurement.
{"formula": "Y5RuIr2", "space_group": "Pbam", "property": "Bader charges", "method": {"name": "r²SCAN, with Bader's analysis of the density", "program": "our DFT code", "known_error": "In our tests on over 100 crystals, our DFT code's and VASP's mean charges of an element differed by 0.01 e in the median, and by about 0.3 e at most, in perchlorates, where our DFT code's match a calculation with all the electrons."}, "notes": ["Sites are numbered by element in the order of the structure's list, and are given only where an element's atoms differ by 0.05 e or more.", "A Bader charge is not an oxidation state: in a salt it's usually smaller, and in an alloy it also counts how the atoms share the space.", "Our own script averages the atoms' charges, and gives any maximum of the density on a bond between two like atoms of a non-metal or metalloid to those atoms.", "Electrons between the atoms, as in an electride, count as an atom's unless the density has a maximum there.", "The values leave out spin–orbit coupling."], "values": {"mean_charges_e": {"Y": 1.5, "Ru": -2.57, "Ir": -2.47}, "charges_of_unlike_sites_e": {"Y1": 1.51, "Y2": 1.57, "Y3": 1.43}, "mean_basin_volumes_Å3": {"Y": 16.8, "Ru": 34.8, "Ir": 35.7}}, "structure": {"cell": {"a": 7.54, "b": 11.965, "c": 4.21}, "sites": [["Y", "2a", 0, 0, 0], ["Y", "4g", 0.1665, 0.2972, 0], ["Y", "4h", 0.1724, 0.5927, 0.5], ["Ru", "2c", 0, 0.5, 0], ["Ir", "4h", 0.0334, 0.8295, 0.5]], "relaxed_in": "r²SCAN", "starting_structure": "a calculated one from the Alexandria database"}, "ground_state": {"method": "r²SCAN", "program": "our DFT code", "energy_above_hull_meV_per_atom": 71, "magnetic_order": "none"}, "run_times": {"this_property": ["Our DFT code, r²SCAN single point with Bader charges (16 atoms, 240 k-points): 14 s on 16 vCPUs (AMD EPYC)."]}}